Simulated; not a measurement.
{"formula": "RbTl2PuI6", "space_group": "R3", "property": "relaxed structure and formation energy", "method": {"name": "r²SCAN+rVV10", "program": "dft", "known_error": "On compounds of Pa to Cm in our tests, with or without rVV10, it missed over 50 measured formation enthalpies by 0.07 to 0.08 eV per atom and 147 volumes by 2.2% on average."}, "notes": ["A learned potential took the relaxation's first steps, and DFT finished it. No distortion of lower symmetry was looked for, except any that an order of spins or orbitals brings, so the crystal may be unstable against one.", "The values with spin–orbit coupling rest on a further run, with no atom moved and the spins started along c. All the others leave it out. With Pa to Cm we haven't tested the coupling's effect on the formation energy against measurement, and it can differ much between functionals and between programs.", "The hull is built from a list of measured and predicted phases of these elements, in the same method. Most of those were relaxed by a learned potential and then loosely by DFT, which in a few left the potential's cell as it was.", "In our tests the cohesive energies of Th to Cm missed by up to 1 eV per atom.", "Without spin–orbit coupling, which lowers free atoms of Tl, Pb, Bi and Po, the cohesive energy is too high.", "The density takes Pu's mass number as 244.", "A label such as Tl1 counts that element's sites, in the structure's order.", "The formation energy is relative to bcc Rb, hcp Tl, distorted δ-Pu (not its usual form, antiferromagnetic in r²SCAN+rVV10, unlike the real metal) and solid I₂.", "Our list of phases has no other structure of this formula, so none was compared.", "A partly filled 5f shell has several states in r²SCAN, and a calculation can end in one that is up to 0.1 eV per atom above the lowest, with another gap and another ranking of the magnetic orders.", "The moments on plutonium are the spins alone, without the orbital moment, which opposes the spin and is usually as large or larger. The real moments on plutonium, and their order, may be quite different, or they may vanish. With five 5f electrons plutonium's real moment is about 1 μB at most, and with six it is zero, so a larger spin here doesn't mean a larger real moment.", "Plutonium has no stable isotope, so this crystal is radioactive.", "With spin–orbit coupling a gap in r²SCAN+rVV10 is usually too narrow, so it needn't be nearer the real one than the gap without.", "r²SCAN+rVV10 can choose the wrong magnetic order, or give one to a crystal that really has none."], "caution": "Some of these results are doubtful; see the notes after them.", "structure": {"cell": {"a": 8.668, "c": 21.87}, "sites": [["Rb", "3a", 0, 0, 0], ["Tl", "3a", 0, 0, 0.199], ["Tl", "3a", 0, 0, 0.7209], ["Pu", "3a", 0, 0, 0.5174], ["I", "9b", 0.0573, 0.3539, 0.105], ["I", "9b", 0.0641, 0.6889, 0.273]], "relaxed_in": "r²SCAN+rVV10", "before_relaxation": {"source": "a calculated one from the Alexandria database", "space_group": "R3", "cell": {"a": 8.706, "c": 23.261}, "sites": [["Rb", "3a", 0, 0, 0], ["Tl", "3a", 0, 0, 0.1936], ["Tl", "3a", 0, 0, 0.707], ["Pu", "3a", 0, 0, 0.5118], ["I", "9b", 0.0524, 0.357, 0.1039], ["I", "9b", 0.0612, 0.6805, 0.2632]]}}, "values": {"formation_energy_eV_per_atom": -1.166, "energy_above_hull_meV_per_atom": 51, "cohesive_energy_eV_per_atom": 2.96, "band_gap_eV": 1.05, "gap_is_direct": true, "least_direct_gap_eV": 1.05, "density_g_per_cm3": 5.25, "volume_Å3_per_atom": 47.43, "magnetic_order": "ferromagnetic", "kind_of_order_is_decided_in_this_method": false, "net_moment_μB_per_formula_unit": 5.0, "formation_energy_with_spin_orbit_eV_per_atom": -1.111, "band_gap_with_spin_orbit_eV": 0.89, "dimensions_of_bonding": 3, "is_polar": true, "nearest_neighbours_Å": {"Pu–I": 3.1, "Tl–I": 3.42, "Rb–I": 3.53}, "neighbours": {"Rb": "6 I (3 at 3.53 and 3 at 3.66 Å) [RbI₆ octahedron, angles 81 to 107°]", "Tl1": "6 I (3 at 3.42 and 3 at 3.52 Å) [TlI₆ octahedron, angles 75 to 99°]", "Tl2": "6 I (3 at 3.48 and 3 at 3.50 Å) [TlI₆ octahedron, angles 74 to 110°]", "Pu": "6 I (3 at 3.10 and 3 at 3.12 Å) [PuI₆ octahedron, angles 85 to 97°]", "I1": "1 Pu at 3.10 Å, 2 Tl at 3.48 and 3.52 Å and 1 Rb at 3.66 Å", "I2": "1 Pu at 3.12 Å, 2 Tl at 3.42 and 3.50 Å and 1 Rb at 3.53 Å"}, "lowest_mixture_of_other_formulas": [{"formula": "TlI", "space_group": "Cmcm", "share_of_atoms": 0.4, "formation_energy_eV_per_atom": -0.724, "structure_is_from": "the Materials Project"}, {"formula": "Rb2PuI5", "space_group": "Pnma", "share_of_atoms": 0.4, "formation_energy_eV_per_atom": -1.611, "structure_is_by_analogy": true}, {"formula": "PuI3", "space_group": "Cmcm", "share_of_atoms": 0.2, "formation_energy_eV_per_atom": -1.414, "structure_is_from": "the Materials Project"}], "energy_above_that_mixture_meV_per_atom": 51}, "notes_on_the_results": {"notes": ["Through its 6 I, Tl1 shares edges with 3 Pu, and corners with 6 Tl (Tl–I–Tl 116 to 139°). Through its 6 I, Tl2 shares a face with 1 Pu, and corners with 6 Tl (Tl–I–Tl 116 to 139°) and 3 Pu. Through its 6 I, Pu shares a face with 1 Tl, edges with 3 Tl, and corners with 3 Tl. That count leaves out Rb.", "The magnetic order is undecided, since the lowest states are too close to rank with confidence.", "A distortion to a lower symmetry strains the crystal by up to 0.4% and shifts atoms by up to 0.03 Å, which is averaged out in the structure that is given.", "The band gap is direct, at the zone-boundary point k = (0.5, 0, 0.5). Both edges of the gap belong to the majority spin. The valence bands are as high at Γ, to within 0.01 eV. r²SCAN puts the filled 5f levels of plutonium too high and the empty ones too low, so the real gap may be much wider than r²SCAN's, as it was by 1.5 to 2 eV in our tests of three dioxides. Here k is in the reciprocal axes of the conventional cell.", "Spin–orbit coupling changes the gap by at most a third, and on average narrows the direct gaps by under a third of the least one, so the bands are taken not to be inverted by it."]}, "run_times": {"relaxation_and_ground_state": ["The learned potential PET-OMat, first guess at the structure, which DFT may not use (10 atoms): 9 s on 4 vCPUs (Intel Xeon).", "r²SCAN+rVV10 single point, 2 runs (10 atoms, spin-polarised): 1.8 min (50 k-points, light settings) and 3.0 min (25 k-points) on 4 vCPUs (Intel Xeon).", "r²SCAN+rVV10 single point, 7 runs (spin-polarised): from 21 s (20 atoms, 25 k-points, light settings) to 15 min (10 atoms, 108 k-points) on 16 vCPUs, summing to 32 min.", "r²SCAN+rVV10 relaxation, 5 runs (spin-polarised): from 2.7 min (10 atoms, 108 k-points, 2 steps) to 40 min (20 atoms, 12 k-points, 10 steps) on 16 vCPUs (Intel Xeon), summing to 90 min.", "r²SCAN+rVV10 relaxation (20 atoms, 54 k-points, spin-polarised, 2 steps): 31 min on 32 vCPUs (Intel Xeon).", "r²SCAN+rVV10 relaxation, with its SCF unconverged (20 atoms, 54 k-points, spin-polarised): 36 min on 16 vCPUs (Intel Xeon).", "r²SCAN+rVV10 single point with band energies, 3 runs (10 atoms, spin-polarised): from 5.6 min (3×3×3 k-mesh, bands at 15 k-points) to 19 min (108 k-points, bands at 60 k-points) on 16 vCPUs (Intel Xeon), summing to 38 min.", "r²SCAN+rVV10+SOC single point with band energies, 2 runs (10 atoms, 3×3×3 k-mesh): 19 min (bands at 15 k-points) and 49 min (with a search for the band edges over many further k-points) on 16 vCPUs (Intel Xeon).", "Together these used 87 vCPU-hours."]}}